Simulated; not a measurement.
{"formula": "Pt2Zn3In2", "space_group": "P6_3/mmc", "property": "orbital make-up of the electronic states", "method": {"name": "r²SCAN, with Löwdin's projections of the states", "program": "our DFT code", "known_error": "In our tests on 61 crystals, our DFT code and VASP agreed within 0.05 eV on a centre and 1 point on a share nine times in ten, but another choice of orbitals often changes a share by 10 to 60% of itself, and typically moves a centre by 0.1 eV, or by 0.3 for an early metal's d and 0.7 for a metal's p."}, "notes": ["Our DFT code projects the states on free atoms' orbitals, made orthogonal by Löwdin's method, and our own script averages over energy, so counts and shares are approximate.", "A shell's centre is the mean energy of the middle 80% of its filled states, over all its element's atoms, and its marks are the means around their 10% and 90% points. Its count includes its share of the bonds, so a formally empty shell has one too.", "In our tests against measurement (in arXiv:1505.05245 and arXiv:2007.11150), r²SCAN put the d states of Zn and Cd 1.6 to 3.2 eV too high.", "Energies are from the Fermi level, and states are counted down to −12 eV, or −17 for Zn 3d, In 5s and In 5p. A shell may have gaps between its marks, so its centre is a mean and needn't be a level. Weight in a distant band can pull a mark far out, and the centre too.", "Densities of states are of both spins, and are converged to about 5%, except beside narrow peaks and in dips. Those at the Fermi level are averaged over about 0.1 eV, so beside a steep edge they take in its tail.", "The rest of the states lies in shells that aren't named, such as most elements' outer s, or in no orbital, as between the atoms. Most metals' empty p shells aren't projected on, so their neighbours' counts and shares take in part of that weight.", "These states are calculated without spin–orbit coupling, which would split In 5p and Pt 5d."], "values": {"filled_shells": {"Pt 5d": {"electrons_per_atom": 9.2, "centre_eV": -3.6, "lower_mark_eV": -5.5, "upper_mark_eV": -2.3}, "Zn 3d": {"electrons_per_atom": 10.0, "centre_eV": -7.53, "lower_mark_eV": -8.0, "upper_mark_eV": -6.9}, "In 5s": {"electrons_per_atom": 1.3, "centre_eV": -5.83, "lower_mark_eV": -8.7, "upper_mark_eV": -1.4}, "In 5p": {"electrons_per_atom": 2.3, "centre_eV": -3.57, "lower_mark_eV": -7.6, "upper_mark_eV": -0.5}}, "states_at_the_fermi_level_per_eV_per_atom": 0.37, "mean_states_per_eV_per_atom_in_ranges_from_the_fermi_level": {"−1.5 to 0 eV": 0.34, "−0.3 to 0 eV": 0.35, "0 to 0.3 eV": 0.35, "0 to 1.5 eV": 0.27}, "shares_at_the_fermi_level_percent": {"In 5p": 45, "Pt 5d": 17, "In 5s": 7, "Zn 3d": 1, "the rest": 31}, "states_at_the_fermi_level_per_eV_per_atom_of_its_element": {"Pt 5d": 0.22, "Zn 3d": 0.009, "In 5s": 0.085, "In 5p": 0.58}}, "structure": {"cell": {"a": 4.345, "c": 15.51}, "sites": [["Pt", "2a", 0, 0, 0], ["Pt", "2c", "1/3", "2/3", 0.25], ["Zn", "2d", "1/3", "2/3", 0.75], ["Zn", "4e", 0, 0, 0.1683], ["In", "4f", "1/3", "2/3", 0.072]], "relaxed_in": "r²SCAN", "starting_structure": "a calculated one, made by putting other elements into a structure from the Materials Project or the Crystallography Open Database and relaxing it with the learned potential PET-OMat"}, "ground_state": {"method": "r²SCAN", "program": "our DFT code", "energy_above_hull_meV_per_atom": 21, "magnetic_order": "none"}, "notes_on_the_results": {"notes": ["Within 1.5 eV of the Fermi level the density of states, per eV and atom and averaged over about 0.1 eV, is highest (0.37) at +0.05 eV. Within 1.5 eV of the Fermi level it is lowest (0.18) at the upper end of that range."]}, "run_times": {"this_property": ["Our DFT code, r²SCAN single point with density of states (14 atoms, 300 k-points, 1,620-point k-mesh for the density of states): 19 s on 16 vCPUs (AMD EPYC)."]}}